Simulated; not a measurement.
{"formula": "Sr2Mn(BO3)2", "space_group": "R-3m", "property": "relaxed structure and formation energy", "method": {"name": "r²SCAN+U (U = 1.7 eV on Mn)", "program": "dft", "known_error": "On oxides and halides with a U in our tests, it missed measured formation enthalpies by 0.03 eV per atom and volumes by 1% on average. Its competing phases and elements may have used any of our builds. Put on one zero, their energies agreed within 0.13 meV per atom in nine of ten, but about one magnetic run in fifty ended in another state."}, "notes": ["A learned potential took the relaxation's first steps, and DFT finished it. No distortion of lower symmetry was looked for, except any that an order of spins or orbitals brings, so the crystal may be unstable against one.", "The hull is built from a list of measured and predicted phases of these elements, in the same method. Most of those were relaxed by a learned potential and then loosely by DFT, which in a few left the potential's cell as it was.", "The energies of the metals with a U, and of O₂, F₂ and Cl₂, each have a shift that is fitted to measured formation enthalpies.", "The formation energy is relative to fcc Sr (ferromagnetic in r²SCAN, unlike the real metal; the moments lower that metal by about 8 meV per Sr atom), Mn's fitted energy, α-rhombohedral B and O₂'s fitted energy.", "Its gap is called direct or indirect in the zone of the magnetic cell, which is twice as large as the crystal's primitive cell and folds its bands.", "In our tests on oxides of divalent Mn or Ni, the gap in r²SCAN with a U was mostly too narrow, by up to 1.8 eV.", "r²SCAN+U can choose the wrong magnetic order, or give one to a crystal that really has none."], "values": {"formation_energy_eV_per_atom": -2.903, "energy_above_hull_meV_per_atom": 24, "band_gap_eV": 3.43, "gap_is_direct": true, "least_direct_gap_eV": 3.43, "density_g_per_cm3": 4.41, "volume_Å3_per_atom": 11.89, "magnetic_order": "antiferromagnetic", "kind_of_order_is_decided_in_this_method": true, "net_moment_μB_per_formula_unit": 0.0, "dimensions_of_bonding": 3, "is_polar": false, "nearest_neighbours_Å": {"B–O": 1.38, "Mn–O": 2.16, "Sr–O": 2.67}, "neighbours": {"Sr": "9 O (6 at 2.67 and 3 at 2.74 Å)", "Mn": "6 O at 2.16 Å [MnO₆ octahedron, angles 82 to 98°]", "B": "3 O at 1.38 Å", "O": "1 B at 1.38 Å, 1 Mn at 2.16 Å (B–O–Mn 139°) and 3 Sr (2 at 2.67 and 1 at 2.74 Å)"}, "shortest_distances_of_other_pairs_Å": {"Sr–Sr": 3.46, "Sr–Mn": 3.58}, "lowest_mixture_of_other_formulas": [{"formula": "Sr3(BO3)2", "space_group": "R-3c", "share_of_atoms": 0.5, "formation_energy_eV_per_atom": -3.178, "structure_is_from": "the Materials Project"}, {"formula": "SrMnB2O5", "space_group": "Pbca", "share_of_atoms": 0.409, "formation_energy_eV_per_atom": -2.795, "structure_is_by_analogy": true}, {"formula": "MnO", "space_group": "Fm-3m", "share_of_atoms": 0.091, "formation_energy_eV_per_atom": -1.97, "structure_is_from": "the Materials Project"}], "energy_above_that_mixture_meV_per_atom": 8}, "structure": {"cell": {"a": 5.233, "c": 16.547}, "sites": [["Sr", "6c", 0, 0, 0.2174], ["Mn", "3a", 0, 0, 0], ["B", "6c", 0, 0, 0.4179], ["O", "18h", 0.1521, 0.8479, 0.5816]], "relaxed_in": "r²SCAN+U (U = 1.7 eV on Mn)", "before_relaxation": {"source": "a calculated one from the Open Quantum Materials Database", "space_group": "R-3m", "cell": {"a": 5.256, "c": 16.327}, "sites": [["Sr", "6c", 0, 0, 0.2186], ["Mn", "3a", 0, 0, 0], ["B", "6c", 0, 0, 0.418], ["O", "18h", 0.1522, 0.8478, 0.5817]]}}, "notes_on_the_results": {"notes": ["Through its 9 O, Sr shares faces with 3 Sr and 1 Mn, edges with 3 Mn and 3 B, and corners with 6 Sr and 3 B. Through its 6 O, Mn shares faces with 2 Sr, edges with 6 Sr, and corners with 6 B. Through its 3 O, B shares edges with 3 Sr, and corners with 3 Sr and 3 Mn.", "The crystal lies 24 meV per atom above another structure of this formula, one from OQMD in space group C2/m. That structure has a formation energy of −2.927 eV per atom and 11.8 Å³ per atom, and is listed with 11 atoms in its primitive cell. On its own mesh of k-points, that structure's gap is 3.3 eV in r²SCAN+U (a full calculation may find another magnetic order, and a gap that differs by about 1 eV).", "Occupations of the d shells' natural orbitals, out of 1 for each spin, with U = 1.7 eV on Mn: Mn, majority 1.00 × 3, 0.99 × 2 and minority 0.09 × 2, 0.03 × 3."]}, "run_times": {"relaxation_and_ground_state": ["The learned potential PET-OMat, first guess at the structure, which DFT may not use (11 atoms): 8 s on 4 vCPUs (AMD EPYC).", "r²SCAN+U single point, 6 runs (spin-polarised): from 7 s (11 atoms, 108 k-points, light settings) to 17 s (11 atoms, 320 k-points) on 4 vCPUs (AMD EPYC), summing to 56 s.", "r²SCAN+U single point, 3 runs (22 atoms, spin-polarised): from 8 s (64 k-points, light settings) to 19 s (160 k-points) on 16 vCPUs (AMD EPYC), summing to 36 s.", "r²SCAN+U relaxation (11 atoms, 108 k-points, spin-polarised, 5 steps): 7 s on 16 vCPUs (AMD EPYC).", "r²SCAN+U single point with band energies, 2 runs (22 atoms, 160 k-points, spin-polarised): 19 s (bands at 10 k-points) and 29 s (bands at 99 k-points) on 16 vCPUs (AMD EPYC).", "Together these used 29 vCPU-minutes."]}}